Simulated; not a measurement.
{"formula": "MgHgSi2P4", "space_group": "I-4", "property": "point defect", "of": {"defect": "Mg vacancy"}, "method": {"name": "HSE06 supercell at one k-point, with the atoms held where r²SCAN left them after a search in PBEsol, and corrected for its size", "program": "VASP 6.6.1, with our DFT code for the band gap and the permittivities, and pydefect 0.10.1 for the correction", "known_error": "This sort of defect wasn't checked systematically, but donors' levels deeper than 0.1 eV were 0.3 eV from measured ones on average, and anion vacancies' 0.5 eV; it binds localised holes less deeply than our study in r²SCAN, by up to 2 eV in the widest gaps."}, "notes": ["Charges from +4 to −2 were calculated, in a supercell of 48 atoms whose images lie 10.4 Å apart. There, at one mean-value k-point, away from Γ, VASP relaxed 29 defect structures with PBEsol, and then, with r²SCAN, the best at each charge that the defect held. A relaxation stops, often at its first step in the second functional, once it is predicted to gain under 4 meV more in the first or 8 meV in the second, and that gain is counted. One that runs out of steps may have up to 50 meV left. The size correction (after Kumagai and Oba) uses a static permittivity of 12.2 to 13.0 by axis.", "At a charge of 0 or above, the vacancy's holes can bond the anions around it in many ways. So further starting structures brought those anions together, or moved one towards the empty site. The most promising new structures, if any, were also relaxed in r²SCAN, and count where it finds them clearly lower. A still lower one isn't ruled out.", "The remaining notes are on the crystal's structure and ground state.", "The gap in r²SCAN is typically 20 to 30% too narrow, by our tests."], "caution": "Some of these results are doubtful; see the notes after them.", "structure": {"cell": {"a": 5.675, "c": 10.427}, "sites": [["Mg", "2a", 0, 0, 0], ["Hg", "2c", 0, 0.5, 0.25], ["Si", "2b", 0, 0, 0.5], ["Si", "2d", 0, 0.5, 0.75], ["P", "8g", 0.2064, 0.7467, 0.6231]], "relaxed_in": "r²SCAN", "starting_structure": "a calculated one from the Open Quantum Materials Database"}, "values": {"host_band_gap_eV": 2.2, "stable_charges": null, "transition_levels": [{"charges": "+4/+3", "above_valence_band_eV": null, "below_conduction_band_eV": null}, {"charges": "+3/-1", "above_valence_band_eV": null, "below_conduction_band_eV": null}, {"charges": "-1/-2", "above_valence_band_eV": 0.8, "below_conduction_band_eV": 1.4}]}, "ground_state": {"method": "r²SCAN", "program": "our DFT code", "energy_above_hull_meV_per_atom": 0, "magnetic_order": "none"}, "notes_on_the_results": {"notes": ["VASP then ran HSE06 on seven of the defect's structures and on the perfect cell, with the atoms held. Those are the states that were stable in r²SCAN or might become so. The valence-band top is the perfect cell's highest level, moved by r²SCAN's step from its k-point to the true top, and the gap of 2.2 eV is HSE06's by our DFT code. These values leave out spin–orbit coupling, which hardly changes the ground state's gap.", "A hybrid can put a charge's structures and spins in another order than r²SCAN does, and tends to favour bonds between anions. So any other one that r²SCAN had relaxed was to be repeated too, if by r²SCAN's differences of energy it would come within 0.2 eV of being stable in HSE06, within 0.5 eV at a charge that HSE06 hadn't yet run, or within 0.8 eV where it has more such bonds than r²SCAN's choice. That added one run, at a charge of +1, but that changes none of the stable states.", "The level (−1/−2) lies 0.80 eV above the valence-band top and 1.40 eV below the conduction-band bottom.", "At a charge of −2, its 4 nearest P (at first 2.53 Å away) move about 0.2 Å inwards. At a charge of −1, with one unpaired electron and 55% of the atoms' spin on one P, its 4 nearest P (at first 2.53 Å away) move by up to 0.2 Å inwards. At a charge of +3, with one unpaired electron and 53% of the atoms' spin on one Si, one P atom nearby moves 2.6 Å, into the empty site, and then has 3 P at 2.26 to 2.37 Å. At a charge of +4, one P atom nearby moves 2.6 Å, into the empty site, and then has 3 P at 2.26 to 2.36 Å.", "With self-interaction taken out, the study in r²SCAN traps a hole 0.80 eV from the valence-band top, at a charge of −1. Methods can differ by half an eV or more on such a carrier, even on one structure.", "Another state at a charge of −1 isn't counted, since a carrier has a wide orbital, which in so small a cell gains too much by exchange with itself.", "At a charge of +3 and +4 it has in effect become P on Mg's site beside a vacancy of P. No barrier to that change was calculated, so a plain vacancy may persist, with other levels. Only the nearest neighbours are listed, so longer bonds may be left out.", "The study in r²SCAN has these doubts, which the hybrid hasn't tested. With the Fermi level at the valence-band top, Si on Mg's site and a distant vacancy of Si together cost 1.5 eV less, so there this vacancy may turn into such a pair.", "Separate calculations, on this crystal or similar ones, suggest that, at a charge of +3 or +2, the vacancy may have a lower structure than this search found. So the values that this is estimated to change most aren't given, and others may be off by some tenths of an eV. The other values and notes are for the structures that were found, which may persist behind a barrier that wasn't calculated."]}, "run_times": {"this_property": ["Our DFT code, r²SCAN single point (8 atoms, 4×4×4 k-mesh): 7 s on 4 vCPUs (AMD EPYC).", "Our DFT code, HSE06 single point with band energies (8 atoms, 4×4×4 k-mesh, bands at 6 k-points): 59 s on 16 vCPUs (AMD EPYC).", "Our DFT code, r²SCAN single point with band energies (8 atoms, 5×5×5 k-mesh, bands at 4 k-points): 7 s on 4 vCPUs (AMD EPYC).", "Our DFT code, r²SCAN DFPT Γ-point phonons, permittivity and Born charges with their ground state (8 atoms, 5×5×5 k-mesh, further k-points of its own for the field's response): 32 s on 16 vCPUs (AMD EPYC).", "pydefect, finite-size charge corrections, 44 runs: 2 to 3 s each on 4 vCPUs, summing to 96 s.", "Its runs, timed or not, include those on the perfect crystal, and the semilocal search for the defect's structures."]}}